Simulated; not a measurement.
{"formula": "Cs2NaCmBr6", "space_group": "Fm-3m", "property": "refractive index and optical absorption", "method": {"name": "r²SCAN+rVV10 by independent particles, moved to HSE06's gap, without excitons, local fields, phonons or spin–orbit coupling", "program": "dft", "known_error": "We have no test on magnets, and in our tests on 54 other crystals with direct gaps over 1.2 eV, it missed the refractive index measured below the gap by 3% on average."}, "notes": ["In a magnet one shift for all transitions is crude, and those within an ion's own shell, which colour many such crystals, are missing. If p, d or f levels of Cm form a band edge, spin–orbit coupling mixes them, which can brighten a weak or forbidden transition, though not one that parity forbids. r²SCAN+rVV10 misplaces the f levels of Cm, so the transitions from or to them are unreliable.", "Spin–orbit coupling, which is left out, narrows the band gap by an estimated 0.31 eV, and may move the onsets by as much.", "The onsets share the error of HSE06's gap. We have no test on such magnets, and in our tests on four magnetic dioxides of actinides HSE06 missed the measured gap by 0.3 eV on average.", "The remaining notes are on the crystal's structure and ground state.", "Nearly all the compounds of Cm from which the hull is built are copies of like elements' compounds, so a missing competing phase is likelier than usual.", "The gap of a halide in r²SCAN+rVV10 is typically 25 to 35% too narrow, by our tests.", "With spin–orbit coupling a gap in r²SCAN+rVV10 is usually too narrow, so it needn't be nearer the real one than the gap without.", "r²SCAN+rVV10 can choose the wrong magnetic order, or give one to a crystal that really has none."], "caution": "The crystal's structure or ground state is in some doubt; see the notes after the results.", "values": {"refractive_index_at_long_wavelengths": 1.72, "electronic_permittivity": 2.97, "refractive_index_at_589_nm": 1.75, "abbe_number": 40, "onset_of_direct_absorption_at_1_per_μm_eV": 5.56, "onset_above_band_gap_eV": 0.14, "onset_of_direct_absorption_at_10_per_μm_eV": 6.33, "direct_absorption_at_589_nm_per_μm": 0, "efficiency_of_an_ideal_solar_cell_0.5_μm_thick_by_direct_absorption_percent": 0.0}, "structure": {"cell": {"a": 11.319}, "sites": [["Cs", "8c", 0.25, 0.25, 0.25], ["Na", "4a", 0, 0, 0], ["Cm", "4b", 0.5, 0.5, 0.5], ["Br", "24e", 0.2504, 0, 0]], "relaxed_in": "r²SCAN+rVV10", "starting_structure": "a guess, made by putting other elements into another crystal's structure, with its cell estimated from like compounds, by learned potentials and a fit to DFT's volumes"}, "ground_state": {"method": "r²SCAN+rVV10", "program": "dft", "energy_above_hull_meV_per_atom": 0, "magnetic_order": "ferromagnetic", "kind_of_order_is_decided_in_this_method": false}, "notes_on_the_results": {"notes": ["Every transition is moved up by 1.58 eV, which makes the least direct gap 5.42 eV, as in HSE06. That is also its band gap.", "The transition across r²SCAN+rVV10's least direct gap, at Γ, is forbidden or nearly so: its Kane energy 2|p|²/m is under 0.01 eV. The first transition at that point whose mean Kane energy is 1 eV or more lies 0.79 eV higher.", "Up to 12 eV, the mean ε₂, smoothed by 0.1 eV, has 6 peaks, of which the lowest in energy and the most prominent are 0.58 at 5.9 eV, 2.2 at 6.6 eV, 4.1 at 9.3 eV and 3.8 at 10.7 eV.", "The remaining notes are on the crystal's structure and ground state.", "The magnetic order is undecided, since the lowest states are too close to rank with confidence. The spins lie 8.0 Å or more apart and hardly couple, so they would be paramagnetic at all but the lowest temperatures.", "The gap depends on the order: in r²SCAN+rVV10 and on the same k-points, another state, with opposed spins and no net moment, has a gap that is 0.08 eV wider."]}, "run_times": {"this_property": ["HSE06 single point with band energies (10 atoms, 16 k-points, bands at 2 k-points, spin-polarised): 51 s on 16 vCPUs (Intel Xeon).", "r²SCAN+rVV10 single point with independent-particle optics, 2 runs (10 atoms, 128 k-points, spin-polarised): 2.2 min (1 k-point for the optics, 41 empty bands) and 15 min (74 empty bands, k·p interpolation between the k-points) on 4 vCPUs (Intel Xeon).", "Together these used 83 vCPU-minutes."]}}